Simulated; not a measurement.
{"formula": "Pd3Tl2Se2", "space_group": "R-3m", "property": "optical response and colour of a metal", "method": {"name": "r²SCAN", "program": "dft", "known_error": "In our tests on 21 metals, its reflectance near 633 nm missed the measured one by 4 percentage points in the median, but by 19 to 28 in copper, TiN and AuAl₂, and in an earlier test by 38 in VN."}, "notes": ["The spectrum is that of independent particles, without local fields or spin–orbit coupling. The free electrons' damping isn't calculated, but taken as 0.1 eV. The transitions between bands are smeared by 0.1 eV, and their lifetimes, which would smooth peaks and dips, are left out.", "A reflectance is a flat surface's at normal incidence, and the colour is that of its mirror reflection in daylight. They and ε are means over polarisations. The film is free-standing and has that mean ε, and the sunlight is AM1.5G. The sphere is far smaller than the wavelength, and a value for a range is a mean over photon energy. The dip is the lowest clear local minimum from 390 to 750 nm, and its place is only rough.", "The lowest plasmon is taken as the first energy at which ε₁ rises through zero with an ε₂ under 2, or under 5 if that zero is sharp."], "values": {"unscreened_plasma_energy_of_free_electrons_eV": 3.01, "least_unscreened_plasma_energy_over_polarisations_eV": 2.87, "polarisation_of_plasmon_and_onset": "none, as they are those of the mean ε", "lowest_plasmon_eV": null, "interband_onset_eV": null, "reflectance_percent": {"450 nm": 38, "550 nm": 36, "633 nm": 39, "650 nm": 40}, "permittivity_at_633_nm": {"ε1": 1.9, "ε2": 9.7}, "dip_in_reflectance": {"wavelength_nm": 560, "reflectance_percent": 36}, "interband_ε2": {"0.5 eV": 34, "0.75 eV": 26, "1 eV": 31, "1.25 eV": 22, "1.5 eV": 13, "2 eV": 9.4, "3 eV": 11, "5 eV": 5.6}, "colour_CIELAB": {"L*": 67, "a*": 1, "b*": -1, "C*": 2}, "sunlight_absorbed_by_an_opaque_piece_percent": 51, "daylight_through_a_10_nm_film_percent": 42, "width_of_hyperbolic_range_eV": 0.0, "absorption_of_a_small_sphere_in_water_um2_per_um3": {"400 to 700 nm": 16, "700 to 1350 nm": 8.1}, "mean_interband_ε2_from_800_to_2500_nm": 24}, "structure": {"cell": {"a": 5.844, "c": 15.101}, "sites": [["Pd", "9d", 0.5, 0, 0.5], ["Tl", "3a", 0, 0, 0], ["Tl", "3b", 0, 0, 0.5], ["Se", "6c", 0, 0, 0.2854]], "relaxed_in": "r²SCAN", "starting_structure": "a calculated one from the Materials Project"}, "ground_state": {"method": "r²SCAN", "program": "dft", "energy_above_hull_meV_per_atom": 0, "magnetic_order": "none"}, "notes_on_the_results": {"notes": ["The DFT code found the electrons' ground state again for the spectrum, with its own PAW datasets, at the structure that an earlier build had relaxed. The spectrum's ε₁ includes, at each photon energy, the part from the empty bands above those that are summed, and from the atoms' cores where their datasets allow that.", "The free electrons' plasma energy is 3.01 eV (3.1 across c and 2.9 along c). The mean ε₁ first rises through zero at 0.74 eV, but with an ε₂ of 28 that is too damped to count as a plasmon. The mean ε has no plasmon up to 24 eV.", "Up to 8 eV, the mean ε₂ of the transitions between bands has local peaks of 14 at 3.5 eV and 6.1 at 6.4 eV. It is already over 1 at 0.3 eV, the lowest energy that is looked at, so no onset is given.", "At 633 nm, depending on the polarisation, it reflects 41% across c and 34% along c, a contrast of 7 points.", "Between 0.5 and 5 eV, a small sphere of it in water absorbs with its most prominent peak at 4.61 eV, where its cross-section for each volume is 83 μm² per μm³ and ε is −2.2 + 4.7i for the polarisation that absorbs most. The sphere's plasmon needs ε₁ near −3.5 and a small ε₂.", "From 1.00 eV to 1.88 eV, ε₁ is negative for one polarisation and positive for another, and that is the widest of several such stretches. But to count as hyperbolic it has to be larger in size than ε₂ in both, and no such range is 0.05 eV wide. Within that stretch it comes nearest at 1.60 eV, where ε is −4.5 + 12i across c and 4.2 + 12i along c."]}, "run_times": {"this_property": ["r²SCAN single point with independent-particle optics (7 atoms, 432 k-points, 58 empty bands, k·p interpolation between the k-points): 19 s on 16 vCPUs (Intel Xeon)."]}}